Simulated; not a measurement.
{"formula": "Au8In2Sb", "space_group": "C2/m", "property": "Mössbauer parameters", "of": {"nucleus": "197Au"}, "method": {"name": "r²SCAN", "program": "dft", "known_error": "Those of linear gold(I) were 11 to 38% too small, and those of square-planar gold(III) up to 1.9 mm/s off, most of all where the measured one is near zero."}, "notes": ["Spin–orbit coupling is left out, which can move the gradients at and beside Au, In and Sb. In our tests it moved some heavy elements' by next to nothing, and Bi's in Bi₂Se₃ by over half.", "Where the asymmetry is near 1, the signs and Vzz's axis say little."], "values": {"sites": {"Au1": {"isomer_shift_mm_per_s": null, "quadrupole_splitting_mm_per_s": 0.49, "Vzz_1e21_V_per_m2": 4.62, "asymmetry": 0.14, "Vzz_axis": "at 46° to its shortest bond (to Au)"}, "Au2": {"isomer_shift_mm_per_s": null, "quadrupole_splitting_mm_per_s": 1.18, "Vzz_1e21_V_per_m2": 11.0, "asymmetry": 0.23, "Vzz_axis": "along b"}, "Au3": {"isomer_shift_mm_per_s": null, "quadrupole_splitting_mm_per_s": -1.14, "Vzz_1e21_V_per_m2": -9.44, "asymmetry": 0.95, "Vzz_axis": "towards a neighbouring Au"}}}, "structure": {"cell": {"a": 6.947, "b": 12.976, "c": 5.38, "beta": 113.41}, "sites": [["Au", "4g", 0, 0.2272, 0], ["Au", "4i", 0.4347, 0, 0.224], ["Au", "8j", 0.2051, 0.1167, 0.7128], ["In", "4h", 0, 0.3051, 0.5], ["Sb", "2a", 0, 0, 0]], "relaxed_in": "r²SCAN", "starting_structure": "a calculated one from the Alexandria database"}, "ground_state": {"method": "r²SCAN", "program": "dft", "energy_above_hull_meV_per_atom": 78, "magnetic_order": "none"}, "notes_on_the_results": {"notes": ["The parameters are for atoms at rest. Velocities are for the γ ray of 77.3 keV. The splitting has the sign of eQVzz, for the ground level's tabulated quadrupole moment Q of +547 mb (Stone, IAEA, INDC(NDS)-0833, 2021). A site's number counts its element's sites in the structure's order.", "At Au1 the isomer shift comes out as +0.83 mm/s.", "At Au2 the isomer shift comes out as +0.84 mm/s.", "At Au3 the isomer shift comes out as +1.23 mm/s.", "By Löwdin's projections in the DFT code, Au1's d orbitals hold 9.74 electrons, and dxy + dx²−y² − (dxz + dyz)/2 − dz² is −0.03, with z along the axis of Vzz; Au2's d orbitals hold 9.72 electrons, and dxy + dx²−y² − (dxz + dyz)/2 − dz² is −0.02, with z along the axis of Vzz; Au3's d orbitals hold 9.72 electrons, and dxy + dx²−y² − (dxz + dyz)/2 − dz² is +0.02, with z along the axis of Vzz. These counts move charge from anions to cations, so they compare only between sites with like neighbours, and to about 0.03 electron. A positive imbalance makes Vzz more positive, but uneven p orbitals, which aren't counted, often outweigh it.", "The isomer shift is against a source in Pt, from the density at the nucleus by a straight line that is fitted to the measured shifts of 12 sites. It misses those by nearly a fifth of their range, so the shift isn't given as a value."]}, "run_times": {"this_property": ["r²SCAN single point with electric field gradients (11 atoms, 900 k-points): 48 s on 16 vCPUs (Intel Xeon).", "r²SCAN single point with electric field gradients on a coarser k-mesh as a check (11 atoms, 441 k-points): 2.2 min on 4 vCPUs (Intel Xeon).", "r²SCAN single point (11 atoms, 441 k-points): 24 s on 16 vCPUs (Intel Xeon).", "Together these used 28 vCPU-minutes."]}}